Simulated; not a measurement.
{"formula": "KMo3S3", "space_group": "P6_3/m", "property": "electric field gradients and quadrupole couplings", "method": {"name": "r²SCAN", "program": "dft", "known_error": "These runs use's own PAW data, which differ from the ground state's."}, "notes": ["The gradients are for atoms at rest. Vzz is the tensor's principal value of largest size. A coupling is the size of eQVzz/h, for the isotope's tabulated quadrupole moment Q (Stone, IAEA, INDC(NDS)-0833, 2021)."], "caution": "Some of these results are doubtful; see the notes after them.", "structure": {"cell": {"a": 8.861, "c": 4.419}, "sites": [["K", "2c", "1/3", "2/3", 0.25], ["Mo", "6h", 0.0328, 0.1857, 0.25], ["S", "6h", 0.3527, 0.2886, 0.25]], "relaxed_in": "r²SCAN", "starting_structure": "a calculated one from the Materials Project"}, "values": {"sites": {"K": {"Vzz_1e21_V_per_m2": 0.56, "asymmetry": 0.0, "Vzz_axis": "along c", "isotope": "39K", "quadrupole_coupling_size_MHz": 0.812, "highest_NQR_line_MHz": 0.406}, "Mo": {"Vzz_1e21_V_per_m2": 6.92, "asymmetry": 0.75, "isotope": "95Mo", "quadrupole_coupling_size_MHz": 3.68, "highest_NQR_line_MHz": 1.01}, "S": {"Vzz_1e21_V_per_m2": -2.85, "asymmetry": 0.09, "isotope": "33S", "quadrupole_coupling_size_MHz": 4.79, "highest_NQR_line_MHz": 2.4}}}, "ground_state": {"method": "r²SCAN", "program": "dft", "energy_above_hull_meV_per_atom": 0, "magnetic_order": "none"}, "notes_on_the_results": {"notes": ["At Mo and S, a coarser mesh of k-points may change the gradient by up to a quarter, or by 0.04 × 10²¹ V/m² where it is small.", "The remaining notes are on the crystal's structure and ground state.", "The ground state's bands, in r²SCAN, touch or overlap only slightly, and that functional can close a real gap."]}, "run_times": {"this_property": ["r²SCAN single point with electric field gradients (14 atoms, 735 k-points): 89 s on 4 vCPUs (Intel Xeon).", "r²SCAN single point with electric field gradients on a coarser k-mesh as a check (14 atoms, 396 k-points): 57 s on 4 vCPUs (Intel Xeon).", "Together these used 9.7 vCPU-minutes."]}}